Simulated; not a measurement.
{"formula": "La2FeCo2", "space_group": "Immm", "property": "magnetic ground state among collinear orders", "method": {"name": "r²SCAN", "program": "dft", "known_error": "On metals of V to Ni other than oxides and halides in our tests, it told rightly whether a magnet has a net moment or is an antiferromagnet in 82 of 96, made strong magnets' net moments 14% too large on average, and gave moments to 13 of 22 that have no magnetic order. Its competing phases and elements may have used any of our builds. Put on one zero, their energies agreed within 0.13 meV per atom in nine of ten, but about one magnetic run in fifty ended in another state."}, "notes": ["The moments are spins alone, and a site's is that within a sphere whose radius is about 0.4 of its atom's shortest bond.", "r²SCAN puts the magnetic metals Cr, Fe and Co too low in energy beside many of their compounds, so one that has been made can seem unstable, most of all where that element is among its competing phases.", "Plain r²SCAN's moments in the antiferromagnetic metals that we tested were about right where the measured ones are large, but 1 to 2 μB too high where those are about 2 μB or less. Plain r²SCAN also gives moments, small or large, to many metals that have no magnetic order."], "caution": "Some of these results are doubtful; see the notes after them.", "values": {"magnetic_order": "antiferromagnetic", "kind_of_order_is_decided_in_this_method": true, "net_moment_μB_per_formula_unit": 0.0, "site_moments_μB": {"La": [0.14, -0.14], "Fe": [2.83, -2.83], "Co": [1.35, -1.35]}, "list_of_orders": [{"order": "the ground state's order (spins opposed in none of the Co–Fe pairs at 2.37 Å, all of the Co–Co pairs at 3.12 Å and half of the Co–Fe pairs at 4.70 Å)", "energy_meV_per_magnetic_atom": -30}, {"order": "spins opposed in none of the Co–Fe pairs at 2.37 Å, none of the Co–Co pairs at 3.12 Å and all of the Co–Fe pairs at 4.70 Å", "energy_meV_per_magnetic_atom": -22}, {"order": "parallel spins", "energy_meV_per_magnetic_atom": 0}]}, "structure": {"cell": {"a": 3.873, "b": 5.769, "c": 9.031}, "sites": [["La", "4i", 0, 0, 0.3033], ["Fe", "2b", 0, 0.5, 0.5], ["Co", "4g", 0, 0.2403, 0]], "relaxed_in": "r²SCAN", "starting_structure": "a calculated one from the Alexandria database"}, "ground_state": {"method": "r²SCAN", "program": "dft", "energy_above_hull_meV_per_atom": 202}, "notes_on_the_results": {"notes": ["By their coarse meshes of k-points, the list's energies can be several meV off.", "Spins are parallel out to 2.77 Å, and opposed in all of the Co–Co pairs at 3.00 Å and in none at 3.87 Å. The spins form (011) layers 1.2 to 2.5 Å apart, three up and three down.", "This is the lowest state found from 12 collinear starts. The list's distances and energies, per Fe or Co atom, are from rougher runs with fewer k-points, on the structure relaxed from parallel spins. With the two compared states relaxed and with the full k-points, this state lies 38 meV per Fe or Co atom below parallel spins. The list leaves out further states, from +88 up.", "In its magnetic order, a distortion strains the crystal by up to 1.7% and shifts atoms by up to 0.01 Å, which is averaged out in the structure that is given."]}}